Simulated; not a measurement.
{"formula": "Sr2LaSbO6", "space_group": "R-3", "property": "infrared spectrum", "method": {"name": "r²SCAN, from the harmonic vibrations at Γ and the Born charges", "program": "dft", "known_error": "In our tests of r²SCAN on 200 measured infrared and Raman lines of 41 crystals, half of the frequencies were within 1.6% and nine in ten within 7%, soft ones worst, but no intensity was compared with a measurement."}, "notes": ["By symmetry, the optical modes are 4Ag + 4Eg, seen in Raman spectra alone; and 5Au + 5Eu, seen in infrared spectra alone.", "Only a few kinds of bond are examined in naming a mode's motion, so it may also stretch others.", "The lines are at their harmonic, transverse frequencies. Stability away from Γ wasn't calculated. Intensities are areas, averaged over directions and for a mole of the formula as it's written. A relative one has the largest as 100, and is null where symmetry forbids the line. Brackets give the direction of the field that is absorbed. Only the main shares of the kinetic energy are given.", "The values leave out spin–orbit coupling.", "The remaining notes are on the crystal's structure and ground state.", "The gap in r²SCAN is typically 20 to 30% too narrow, by our tests."], "caution": "Some of these results are doubtful; see the notes after them.", "values": {"infrared_active_lines": 10, "strongest_line_cm-1": 350, "its_intensity_km_per_mol": 2178, "total_intensity_km_per_mol": 8012, "highest_polar_longitudinal_frequency_cm-1": 688, "lines": [{"frequency_cm-1": 92, "symmetry": "Eg", "relative_intensity": null, "raman_active": true, "kinetic_energy": "O 64%, Sr 36%", "motion": "turns SbO₆ groups"}, {"frequency_cm-1": 97, "symmetry": "Au (∥ c)", "relative_intensity": 20, "raman_active": false, "kinetic_energy": "Sr 62%, O 25%"}, {"frequency_cm-1": 98, "symmetry": "Ag", "relative_intensity": null, "raman_active": true, "kinetic_energy": "Sr 98%"}, {"frequency_cm-1": 139, "symmetry": "Eu (⊥ c)", "relative_intensity": 18, "raman_active": false, "kinetic_energy": "Sr 55%, O 24%"}, {"frequency_cm-1": 160, "symmetry": "Au (∥ c)", "relative_intensity": 15, "raman_active": false, "kinetic_energy": "La 65%, O 25%"}, {"frequency_cm-1": 175, "symmetry": "Eg", "relative_intensity": null, "raman_active": true, "kinetic_energy": "Sr 64%, O 36%"}, {"frequency_cm-1": 182, "symmetry": "Eu (⊥ c)", "relative_intensity": 44, "raman_active": false, "kinetic_energy": "La 60%, O 28%"}, {"frequency_cm-1": 235, "symmetry": "Eu (⊥ c)", "relative_intensity": 3, "raman_active": false, "kinetic_energy": "O 73%, Sb 17%", "motion": "bends SbO₆ groups"}, {"frequency_cm-1": 269, "symmetry": "Ag", "relative_intensity": null, "raman_active": true, "kinetic_energy": "O 100%", "motion": "turns SbO₆ groups"}, {"frequency_cm-1": 318, "symmetry": "Au (∥ c)", "relative_intensity": 0, "raman_active": false, "kinetic_energy": "O 79%, Sb 17%", "motion": "bends SbO₆ groups"}, {"frequency_cm-1": 323, "symmetry": "Au (∥ c)", "relative_intensity": 32, "raman_active": false, "kinetic_energy": "O 59%, Sb 39%", "motion": "bends SbO₆ groups"}, {"frequency_cm-1": 350, "symmetry": "Eu (⊥ c)", "relative_intensity": 100, "raman_active": false, "kinetic_energy": "O 63%, Sb 34%", "motion": "bends SbO₆ groups"}, {"frequency_cm-1": 366, "symmetry": "Ag", "relative_intensity": null, "raman_active": true, "kinetic_energy": "O 98%", "motion": "bends SbO₆ groups"}, {"frequency_cm-1": 398, "symmetry": "Eg", "relative_intensity": null, "raman_active": true, "kinetic_energy": "O 100%", "motion": "bends SbO₆ groups"}, {"frequency_cm-1": 524, "symmetry": "Eg", "relative_intensity": null, "raman_active": true, "kinetic_energy": "O 100%", "motion": "stretches Sb–O antisymmetrically"}, {"frequency_cm-1": 571, "symmetry": "Au (∥ c)", "relative_intensity": 47, "raman_active": false, "kinetic_energy": "O 94%", "motion": "stretches Sb–O antisymmetrically"}, {"frequency_cm-1": 577, "symmetry": "Eu (⊥ c)", "relative_intensity": 88, "raman_active": false, "kinetic_energy": "O 94%", "motion": "stretches Sb–O antisymmetrically"}, {"frequency_cm-1": 712, "symmetry": "Ag", "relative_intensity": null, "raman_active": true, "kinetic_energy": "O 100%", "motion": "stretches Sb–O symmetrically"}]}, "structure": {"cell": {"a": 6.062, "c": 14.357}, "sites": [["Sr", "6c", 0, 0, 0.2623], ["La", "3a", 0, 0, 0], ["Sb", "3b", 0, 0, 0.5], ["O", "18f", 0.0404, 0.433, 0.2475]], "relaxed_in": "r²SCAN", "starting_structure": "a calculated one from the Open Quantum Materials Database"}, "ground_state": {"method": "r²SCAN", "program": "dft", "energy_above_hull_meV_per_atom": 12, "magnetic_order": "none"}, "notes_on_the_results": {"notes": ["The second strongest line, at 577 cm⁻¹, is 88% as strong as the strongest, so a small error could make them change places.", "The Born charges, as means over directions and each element's atoms, are 2.45 for Sr, 4.24 for La, 4.96 for Sb and −2.35 for O. A line's dipole needn't follow from the mean Born charges, since their principal values run from −3.36 to −1.76 for O.", "The remaining notes are on the crystal's structure and ground state.", "The crystal lies 12 meV per atom above another structure of this formula, one from the Materials Project in space group P2_1/c."]}, "run_times": {"this_property": ["r²SCAN DFPT Γ-point phonons, permittivity and Born charges with their ground state (10 atoms, 4×4×4 k-mesh, further k-points of its own for the field's response): 11 s on 16 vCPUs (AMD EPYC)."]}}